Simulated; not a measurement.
{"formula": "CsSn2MoF8", "space_group": "P-1", "property": "refractive index and optical absorption", "method": {"name": "r²SCAN+U by independent particles, moved to HSE06's gap, without excitons, local fields, phonons or spin–orbit coupling", "program": "dft", "known_error": "We have no test on magnets, and in our tests on 54 other crystals with direct gaps over 1.2 eV, it missed the refractive index measured below the gap by 3% on average."}, "notes": ["In a magnet one shift for all transitions is crude, and those within an ion's own shell, which colour many such crystals, are missing.", "Spin–orbit coupling, which is left out, may change the gap and this spectrum.", "The onsets share the error of HSE06's gap. In our one test on a magnet of a 4d or 5d metal HSE06's gap was about 2 eV wider than the measured one, and in 44 magnetic insulators of 3d metals it missed by 0.7 eV on average.", "Coordinates of k are in the reciprocal axes of the conventional cell.", "The remaining notes are on the crystal's structure and ground state.", "The gap in r²SCAN+U may be too narrow, but a U on Mo or W can also open a gap in a crystal that is really a metal.", "r²SCAN+U can choose the wrong magnetic order, or give one to a crystal that really has none."], "caution": "The crystal's structure or ground state is in some doubt; see the notes after the results.", "structure": {"cell": {"a": 5.566, "b": 5.122, "c": 8.129, "alpha": 86.51, "beta": 93.31, "gamma": 84.08}, "sites": [["Cs", "1a", 0, 0, 0], ["Sn", "2i", 0.4521, 0.4902, 0.2946], ["Mo", "1b", 0, 0, 0.5], ["F", "2i", 0.079, 0.6871, 0.356], ["F", "2i", 0.2526, 0.8563, 0.6909], ["F", "2i", 0.2711, 0.1645, 0.3765], ["F", "2i", 0.2952, 0.4245, 0.0749]], "relaxed_in": "r²SCAN+U (U = 2.7 eV on Mo)", "starting_structure": "a calculated one from the Alexandria database"}, "values": {"refractive_index_at_long_wavelengths": 1.73, "electronic_permittivity": 3.0, "refractive_index_at_589_nm": 1.8, "refractive_index_at_589_nm_by_polarisation": {"at 38° from b": 1.67, "at 43° from a": 1.73, "nearly perpendicular to the ab plane": 1.98}, "birefringence_at_long_wavelengths": 0.214, "birefringence_at_589_nm": 0.307, "abbe_number": 13, "onset_of_direct_absorption_at_1_per_μm_eV": 3.52, "onset_above_band_gap_eV": 0.16, "onset_of_direct_absorption_at_10_per_μm_eV": 3.59, "direct_absorption_at_589_nm_per_μm": 0, "efficiency_of_an_ideal_solar_cell_0.5_μm_thick_by_direct_absorption_percent": 1.1}, "ground_state": {"method": "r²SCAN+U", "program": "dft", "energy_above_hull_meV_per_atom": 31, "magnetic_order": "ferromagnetic", "kind_of_order_is_decided_in_this_method": false}, "notes_on_the_results": {"notes": ["Every transition is moved down by 0.03 eV, which makes the least direct gap 3.52 eV, as in HSE06. The band gap in HSE06 is 3.35 eV, and without a phonon or the flip of a spin nothing is absorbed between the two.", "The transition across r²SCAN+U's least direct gap, at a point near k = (0.34, −0.41, 0.03), is allowed: its Kane energy 2|p|²/m is 1.67 eV, as a mean over polarisations.", "Some polarisation reaches 1 per μm at 3.52 eV, and at 4.08 eV all of them do, a spread of 0.57 eV. The first polarisation lies at 15° from c and the last nearly perpendicular to the bc plane, 86° apart.", "Up to 11 eV, the mean ε₂, smoothed by 0.1 eV, has peaks of 3.0 at 3.9 eV, 2.3 at 6.2 eV and 2.4 at 8.8 eV.", "The remaining notes are on the crystal's structure and ground state.", "The crystal's relaxation moved far from the starting structure.", "Started from a learned potential's guess instead, DFT relaxes the crystal into another form, with space group P-1 and 19.02 Å³ per atom, which is 16 meV per atom lower, and which the energy above the hull doesn't count.", "The magnetic order is undecided, since the lowest states are too close to rank with confidence.", "The gap depends on the order: in r²SCAN+U and on the same k-points, another state, with opposed spins and no net moment, has a gap that is 0.06 eV wider."]}, "run_times": {"this_property": ["HSE06 single point with band energies (12 atoms, 24 k-points, bands at 6 k-points, spin-polarised): 14 s on 16 vCPUs (AMD EPYC).", "PBEsol+U single point (12 atoms, 12 k-points, spin-polarised): 9 s on 4 vCPUs (Intel Xeon).", "HSE06 single point (12 atoms, 24 k-points, spin-polarised): 25 s on 16 vCPUs (Intel Xeon).", "r²SCAN+U single point with independent-particle optics (12 atoms, 196 k-points, 98-point k-mesh for the optics, 106 bands, k·p interpolation between the k-points, spin-polarised): 88 s on 16 vCPUs (Intel Xeon).", "r²SCAN+U single point with independent-particle optics (12 atoms, 196 k-points, 1 k-point for the optics, 30 empty bands, spin-polarised): 25 s on 16 vCPUs (AMD EPYC).", "Together these used 41 vCPU-minutes."]}}